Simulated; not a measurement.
{"formula": "Rb2Cu3CoF12", "space_group": "C2/m", "property": "relaxed structure and formation energy", "method": {"name": "r²SCAN+U (U = 2.3 eV on Co)", "program": "dft", "known_error": "On oxides and halides with a U in our tests, it missed measured formation enthalpies by 0.03 eV per atom and volumes by 1% on average. Its competing phases and elements may have used any of our builds. Put on one zero, their energies agreed within 0.13 meV per atom in nine of ten, but about one magnetic run in fifty ended in another state."}, "notes": ["A learned potential took the relaxation's first steps, and DFT finished it. No distortion of lower symmetry was looked for, except any that an order of spins or orbitals brings, so the crystal may be unstable against one.", "The hull is built from a list of measured and predicted phases of these elements, in the same method. Most of those were relaxed by a learned potential and then loosely by DFT, which in a few left the potential's cell as it was.", "The energies of the metals with a U, and of O₂, F₂ and Cl₂, each have a shift that is fitted to measured formation enthalpies.", "In our tests on fluorides of Cr and Co, the method favoured the metal's higher valence by about 0.2 eV per metal atom, which bears on the energy above the hull.", "A label such as Cu1 counts that element's sites, in the structure's order.", "The formation energy is relative to bcc Rb, fcc Cu, Co's fitted energy and F₂'s fitted energy.", "r²SCAN+U can choose the wrong magnetic order, or give one to a crystal that really has none.", "With a U, an order of the d orbitals can distort a crystal far more than it really does."], "caution": "Some of these results are doubtful; see the notes after them.", "values": {"formation_energy_eV_per_atom": -2.218, "energy_above_hull_meV_per_atom": 0, "band_gap_eV": 0.0, "states_at_fermi_level_per_eV_per_atom": 0.07, "unenhanced_sommerfeld_coefficient_mJ_per_K2_per_mol_of_atoms": 0.16, "density_g_per_cm3": 4.09, "volume_Å3_per_atom": 14.63, "magnetic_order": "ferrimagnetic", "kind_of_order_is_decided_in_this_method": true, "net_moment_μB_per_formula_unit": 2.0, "dimensions_of_bonding": 3, "is_polar": false, "nearest_neighbours_Å": {"Co–F": 1.83, "Cu–F": 1.89, "Rb–F": 2.91}, "neighbours": {"Rb": "9 F at 2.91 to 3.44 Å [6 more F at 3.63 to 3.72 Å]", "Cu1": "6 F (4 at 1.89 and 2 at 2.22 Å) [CuF₆ octahedron, uneven bonds, angles 83 to 97°]", "Cu2": "6 F (2 at 1.90, 2 at 1.92 and 2 at 1.96 Å) [CuF₆ octahedron, angles 86 to 94°]", "Co": "6 F (2 at 1.83 and 4 at 1.96 Å) [CoF₆ octahedron, angles 83 to 97°]", "F1": "1 Co at 1.83 Å, 1 Cu at 2.22 Å (Co–F–Cu 127°) and 1 Rb at 2.94 Å", "F2": "2 Cu at 1.96 Å (136° apart) and 2 Rb at 2.91 and 3.44 Å", "F3": "1 Cu at 1.90 Å, 1 Co at 1.96 Å (Cu–F–Co 139°) and 2 Rb at 3.26 and 3.41 Å", "F4": "2 Cu at 1.89 and 1.92 Å (136° apart) and 1 Rb at 3.10 Å"}, "shortest_distances_of_other_pairs_Å": {"Cu–Cu": 3.53, "Cu–Co": 3.62}, "lowest_mixture_of_other_formulas": [{"formula": "RbCu2F6", "space_group": "Fd-3m", "share_of_atoms": 0.5, "formation_energy_eV_per_atom": -2.128, "structure_is_from": "Alexandria"}, {"formula": "RbCoF4", "space_group": "Pbcm", "share_of_atoms": 0.333, "formation_energy_eV_per_atom": -2.536, "structure_is_by_analogy": true}, {"formula": "CuF2", "space_group": "P2_1/c", "share_of_atoms": 0.167, "formation_energy_eV_per_atom": -1.847, "structure_is_from": "the Materials Project"}], "energy_above_that_mixture_meV_per_atom": -1}, "structure": {"cell": {"a": 12.108, "b": 7.289, "c": 7.273, "beta": 124.89}, "sites": [["Rb", "4i", 0.3858, 0, 0.6454], ["Cu", "2a", 0, 0, 0], ["Cu", "4e", 0.25, 0.25, 0], ["Co", "2c", 0, 0, 0.5], ["F", "4i", 0.0895, 0, 0.365], ["F", "4i", 0.3221, 0, 0.0492], ["F", "8j", 0.117, 0.2017, 0.6917], ["F", "8j", 0.1282, 0.1875, 0.0795]], "relaxed_in": "r²SCAN+U (U = 2.3 eV on Co)", "before_relaxation": {"source": "a calculated one from the Alexandria database", "space_group": "R-3m", "cell": {"a": 7.259, "c": 17.912}, "sites": [["Rb", "6c", 0, 0, 0.3777], ["Cu", "9d", 0.5, 0, 0.5], ["Co", "3a", 0, 0, 0], ["F", "18h", 0.1311, 0.8689, 0.943], ["F", "18h", 0.1321, 0.8679, 0.1905]]}}, "notes_on_the_results": {"notes": ["The states at the Fermi level are averaged over about 0.1 eV. Its bands overlap so little that this average may be what gives it most of them, so they and the Sommerfeld coefficient are only rough.", "The crystal's relaxation began in space group R-3m with 18 atoms in the primitive cell, and didn't keep that symmetry.", "Through its 6 F, each Cu shares corners with 4 Cu (Cu–F–Cu 136°) and 2 Co. Through its 6 F, Co shares corners with 6 Cu. That count leaves out Rb.", "No other structure of this formula was found to lie lower.", "Occupations of the d shells' natural orbitals, out of 1 for each spin, with U = 2.3 eV on Co: Co, majority 1.00 × 3, 0.99 × 2 and minority 1.00, 0.33, 0.17, 0.16, 0.11.", "The electrons with a U may settle in several states, and this is the lowest that a search found in this cell. The orbitals with a U have less symmetry than the starting structure, and the atoms were free to follow.", "Any gap is under 0.05 eV, as the valence and conduction bands touch or nearly do. They are at most 0.01 eV apart.", "The crystal comes out as a metal with its U, which suits insulators: a U favours moments, and an order of charges or orbitals that would open a gap can be missed."]}, "run_times": {"relaxation_and_ground_state": ["The learned potential PET-OMat, first guess at the structure, which DFT may not use (18 atoms): 12 s on 4 vCPUs (AMD EPYC).", "r²SCAN+U single point, 4 runs (18 atoms, spin-polarised): from 15 s to 51 s (both of those: 50 k-points) on 4 vCPUs (Intel Xeon), summing to 1.8 min.", "r²SCAN+U single point, 61 runs: from 14 s (18 atoms, 36 k-points, spin-polarised) to 3.2 min (36 atoms, 72 k-points, spin-polarised, light settings) on 16 vCPUs, summing to 82 min.", "r²SCAN+U search for the lowest filling of the orbitals, 4 runs (spin-polarised, light settings): from 48 s (18 atoms, 12 k-points) to 8.9 min (18 atoms, 2×2×2 k-mesh) on 4 vCPUs (Intel Xeon), summing to 16 min.", "r²SCAN+U relaxation, 24 runs (spin-polarised): from 40 s (18 atoms, 150 k-points, 2 steps) to 15 min (36 atoms, 196 k-points, 10 steps) on 16 vCPUs (Intel Xeon), summing to 2.0 h.", "r²SCAN+U single point with band energies, 3 runs (18 atoms, 392 k-points, spin-polarised): from 90 s (bands at 23 k-points) to 2.5 min (bands at 44 k-points) on 16 vCPUs (Intel Xeon), summing to 6.3 min.", "Together these used 57 vCPU-hours."]}}